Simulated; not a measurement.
{"step": "MoOCl4* → MoOCl3* + Cl*", "covered_by": "Cl*, 8 in the cell, or 7.2 a nm²", "face": "Mo(321)", "about": "Part of a network of reactions for the thermal atomic layer deposition of Mo on itself. The slab was cut from the crystal at rev-vdW-DF2's lattice (a = 3.149 Å), and is 8.2 Å thick, with its lowest 45% of atoms held. It has narrow (110) terraces, between close-packed steps. In rev-vdW-DF2's tests of this slab with Cl, CO and an adatom, a finer k-mesh than the energies' moved an energy of adsorption by up to 0.02 eV (0.9%), a wider cell (where the site was the same) by 0.010 eV (0.5%), and more held layers by 0.007 eV (0.4%), where the percentages are of those energies' mean size.", "method": "Plane-wave PAW DFT in our DFT code. rev-vdW-DF2 made the structures and vibrations, from starts that learned potentials proposed, and r²SCAN+rVV10, optB88-vdW and RPBE are single points on those structures. optB88-vdW is close kin to rev-vdW-DF2, so their agreement shows little. RPBE has no dispersion, so it binds large fragments too weakly, to the slab and to each other. A star marks what is adsorbed. Energies are electronic, with no zero-point energy unless they say so. PET-MAD ran with D3 dispersion. The slab is Mo66, with its lowest 30 atoms held, in a cell of 1.11 nm² by 25 Å, with a dipole correction. Its k-mesh is 2×2 shifted for structures and 3×3 for energies, which are extrapolated from a Gaussian smearing of 0.2 eV. Each energy had a search for lower electronic states. rev-vdW-DF2's also tested for a magnet, and the other methods have spin only where it found one. In a bond or a structure the slab's atoms are marked (s) and the layer's (l), and z is from the slab's highest atom under the layer alone. Atoms count as bonded within 1.22 times the sum of their covalent radii plus 0.1 Å, and hollows of different stacking aren't told apart. Wavenumbers are with the slab held still, so by the reduced mass the stretch of a bond to one of its atoms is too low, by up to about half where that atom is much the lighter. The layer is held still too, so the stretch of a heavy atom's bond to one of its light atoms can be several times too low. The layer's copies are spectators, and whatever the equation names is added to them. Every structure has that same count, which stay whole on the slab but are arranged anew, and its energy is taken against the layer alone, as its own search arranged it, which needn't be the lowest way. What is added can squeeze the spectators into the rest of a small cell, which can cost more than on a wide face at this coverage. Only a metal atom that is added, bare or in a complex, may bond to spectators, and not if one of its ligands is their like. Any other bond to one counts as another species, and so as another step. Whether such a layer would form, or last at a process's temperature, isn't tested here. Each reactant and product is at its lowest found, in a cell of its own with the whole layer. But MoOCl4* was sought by landing the free molecule, so a lower form may lie behind a barrier. A path may pass through such a form, and the values still count from the given one.", "the_layer_alone_in_rev-vdW-DF2": {"copies_by_their_bonds": {"Cl to 2 Mo": 5, "Cl to 3 Mo": 3}}, "search": "The learned potential PET-MAD began 18 scans and 40 guesses with the bonds half made, tried tops in 64 further arrangements of the spectators, and refined the lowest. DFT tried 2 of its lowest paths, and a lower one may exist. Moves between sites, of the spectators too, are taken to be faster than the step.", "known_errors": ["Against 15 barriers of small molecules on Ru, Rh, Ir and NiAl, derived from measurements (three are those of functionals that match molecular beams, one of them RPBE), the mean absolute error was 0.41 eV (46% of the mean size) in rev-vdW-DF2, 0.50 (55%) in r²SCAN+rVV10, 0.35 (39%) in optB88-vdW and 0.16 (18%) in RPBE. On average rev-vdW-DF2 put the 7 from the gas 0.56 eV (77%) too low, the 5 splittings on the surface 0.29 eV (31%) too low and the 3 recombinations 0.28 eV (22%) too high. In rev-vdW-DF2, 29 differences between them of over 0.2 eV (0.87 on average) were 58% off, and 86% had the right sign. So rev-vdW-DF2 missed our pass mark (0.2 eV and 25%, with differences under 50% off and 85% right in sign). RPBE met it. Trends between faces are barely tested. No measured case had a halogen, a precursor or a large ligand, or was on Mo or a silicide.", "In all 26 whole reactions that were checked against tabulated enthalpies (of metal halides, carbonyls and RuO₄), all four methods put the way from the gaseous precursor to the film too far uphill, by a mean 1.6 to 1.9 eV a molecule (47% to 57% of the mean size). Their spread doesn't show this error, and how it's shared among the steps is unknown.", "That check is of clean faces. Among spectators only two values were checked, water's binding among O on Ru and CO's barrier to burning among O on Rh (with 0.44 of a layer, against the measured 0.5), and the mean absolute error was 0.18 eV (20% of the mean size) in rev-vdW-DF2, 0.33 (37%) in r²SCAN+rVV10, 0.18 (21%) in optB88-vdW and 0.27 (30%) in RPBE. These are too few for a pass.", "A lower arrangement may exist. A fragment that is no step's reactant has seldom had such a start.", "Of 161 random states and tops on covered faces, a search twice as long from another seed found one lower by over 0.1 eV for 29 (18%), by 1.12 eV at most, and only a higher one for 25. It found one for 1 of the 2 that had none.", "In 14 random cases with no spin in the narrower cells, VASP's r²SCAN+rVV10 gave the saddles' heights over their two ends within 0.008 eV of this program's on average (1.0% of their mean size), and 0.04 eV at worst."], "outcome": "The top is a saddle that was converged on DFT's forces, with a negative curvature along its mode. DFT relaxations from its two sides gave the structures before and after it. Those could stop at 0.05 eV/Å, so either may be a shelf and no true minimum.", "top_above_the_reactants_eV": {"covered": {"rev-vdW-DF2": 0.2, "r²SCAN+rVV10": 0.08, "optB88-vdW": 0.14, "RPBE": 0.21, "range": "0.13 eV, 83% of their mean size (0.12 eV without RPBE)"}, "clean": {"rev-vdW-DF2": 0.08, "r²SCAN+rVV10": 0.06, "optB88-vdW": 0.08, "RPBE": 0.05}}, "top_above_the_free_molecule_eV": {"covered": {"rev-vdW-DF2": -2.71, "r²SCAN+rVV10": -3.33, "optB88-vdW": -2.44, "RPBE": 0.7, "range": "4.03 eV, 176% of their mean size (0.89 eV without RPBE)", "signs": "differ, but only by RPBE's"}, "clean": {"rev-vdW-DF2": -6.79, "r²SCAN+rVV10": -7.53, "optB88-vdW": -6.72, "RPBE": -4.6}}, "rise_of_the_top_from_the_clean_face_eV": {"rev-vdW-DF2": 4.08, "r²SCAN+rVV10": 4.21, "optB88-vdW": 4.27, "RPBE": 5.3, "range": "1.22 eV, 27% of their mean size (0.19 eV without RPBE)", "signs": "agree"}, "rates": {"about": "By transition-state theory, at kT/h over the highest in free energy of the top and the two sides, with no tunnelling, diffusion or count of equivalent paths. Where two fragments meet, a constant is per site, and is to be multiplied by both coverages. The adsorbate's atoms vibrate harmonically on a rigid slab, with imaginary modes and those under 50 cm⁻¹ raised to that, which understates the entropy of what is loosely bound. They leave out the layer's own vibrations and the entropy of its arrangements. The products apart have no energy here, so no rise to them is counted.", "°C": [200, 300, 400], "forward": {"rev-vdW-DF2_zero_point_change_to_the_top_eV": -0.03, "rev-vdW-DF2_prefactor_over_the_top_at_300_°C_per_s": "1.3e+13", "log10_rate_constant_per_s": {"rev-vdW-DF2": [11.2, 11.6, 11.9], "r²SCAN+rVV10": [12.5, 12.7, 12.8], "optB88-vdW": [11.9, 12.1, 12.3], "RPBE": [11.2, 11.6, 11.8], "range": [1.3, 1.1, 1.0], "range_without_RPBE": [1.3, 1.1, 0.9]}}, "from_the_gas": {"about": "Of an ideal gas that is trapped at every collision, and then either leaves or takes this step, on 15 sites a nm². It assumes a free way to where the path begins, which may be a ready hole in the layer, so the real chance may be orders of magnitude lower.", "collisions_per_site_and_s_at_10_Pa": [5100.0, 4600.0, 4300.0], "log10_chance_per_collision_if_the_way_in_is_free": {"rev-vdW-DF2": [0.0, 0.0, 0.0], "r²SCAN+rVV10": [0.0, 0.0, 0.0], "optB88-vdW": [0.0, 0.0, 0.0], "RPBE": [-14.3, -12.8, -11.8], "range": [14.3, 12.8, 11.8], "range_without_RPBE": [0.0, 0.0, 0.0]}}}, "in_rev-vdW-DF2": {"apart": {"MoOCl4*": "Mo to 4 Mo; Cl to 2 Mo (×2); Cl to 3 Mo; O to 3 Mo", "Cl*": "Cl to 2 Mo"}, "along_the_path": {"before": {"eV_against_the_top_on_the_structures_mesh": -0.13, "parting_Mo1–Cl2_Å": 2.93, "bonded": "Mo to 5 Mo; Cl to 2 Mo; Cl to 3 Mo; Cl to 1 Mo; O to 3 Mo"}, "top": {"eV_against_the_top_on_the_structures_mesh": 0.0, "parting_Mo1–Cl2_Å": 3.36, "bonded": "Mo to 5 Mo; Cl to 2 Mo (×2); Cl to 3 Mo; O to 3 Mo"}, "after": {"eV_against_the_top_on_the_structures_mesh": -0.17, "parting_Mo1–Cl2_Å": 3.8, "bonded": "Mo to 5 Mo; Cl to 2 Mo (×2); Cl to 3 Mo; O to 3 Mo"}}, "at_the_top": {"bonds_to_the_slab_Å": {"Mo1–Mo(s)": [2.57, 2.62, 2.87, 3.2, 3.29], "Cl2–Mo(s)": [2.46, 2.47], "Cl3–Mo(s)": [2.53, 2.55, 2.65], "Cl5–Mo(s)": [2.55, 2.96], "O6–Mo(s)": [1.98, 2.12, 2.21]}, "own_bonds_Å": {"Mo1–Cl3": 2.47, "Mo1–Cl4": 2.36, "Mo1–Cl5": 2.39, "Mo1–O6": 1.95}, "bader_charge_e": -2.03, "bader_charges_e": {"Mo1": 1.19, "Cl2": -0.53, "Cl3": -0.57, "Cl4": -0.52, "Cl5": -0.48, "O6": -1.12}, "work_function_eV": {"the_layer_alone": 5.08, "with_it": 5.3}, "wavenumbers_cm-1": "41 65 88 94 124 140 154 172 203 211 224 266 271 286 318 341 359 691", "to_the_nearest_spectators_Å": ["Cl3–Cl(l) 3.02", "Cl3–Cl(l) 3.02", "Cl5–Cl(l) 3.30"], "structure_Å": "Mo1 0.00 0.00 1.10; Cl2 0.34 -3.18 2.13; Cl3 2.38 -0.59 0.76; Cl4 0.81 0.95 3.10; Cl5 -1.85 -0.64 2.46; O6 0.40 1.61 0.08; Mo(s) 1.26 -1.31 -1.53; Mo(s) -0.61 0.64 -1.63; Mo(s) 2.26 1.33 -0.89; Mo(s) -0.86 -2.24 0.18; Mo(s) -2.40 -0.07 0.03; Mo(s) 1.16 -3.93 -0.06; Mo(s) 4.18 -0.64 -1.04; Mo(s) 0.35 3.34 -0.89; Cl(l) 3.36 -3.44 0.97; Cl(l) 5.37 -0.80 1.12; Cl(l) -2.88 -3.52 1.21"}}, "notes": ["In RPBE the reactant lies above the free molecule at this structure, so barriers and rates from that state mean little there."], "doubts": ["The barrier to getting through the layer from the gas has no estimate here, and may be what limits this step.", "Some of these results are doubtful; see the notes after them."], "notes_on_the_results": {"doubts": ["In rev-vdW-DF2 2 of 5 starts of MoOCl4* didn't stay as they were. The lowest of those became MoOCl3* + Cl*, 0.36 eV below the given state, which may be short-lived.", "On PET-MAD 9 of 56 starts of MoOCl4* broke up, so it may split where it reaches the slab, as most of those starts put it in a ready hole in the layer. Its state is only the lowest that stayed whole.", "On PET-MAD 50 of 64 starts of MoOCl4* on the clean face broke up, so it may split as it lands. Its state is only the lowest that stayed whole.", "On a rigid slab the saddle has no imaginary mode, so its lowest one is left out of the rates."]}, "run_times": ["a search for a fragment's layers with the learned potential PET-MAD (84 atoms): 1,745 s on 16 vCPUs (AMD EPYC).", "anneals by molecular dynamics, and relaxations with a learned potential, and not DFT (74 atoms): 164 s on one shared H100.", "relaxations with a learned potential, and not DFT (74 atoms): 1 s on one shared H100.", "rev-vdW-DF2 relaxation of a slab in our DFT code, 5 runs (74 atoms): 66 to 108 s each on 16 vCPUs (AMD EPYC).", "rev-vdW-DF2 single point on a slab in our DFT code, with a search for lower electronic states, 3 runs (74 to 80 atoms): 23 to 1,228 s each on 16 vCPUs (AMD EPYC, Intel Xeon).", "a search for a fragment's poses with the learned potential PET-MAD (72 atoms): 441 s on 16 vCPUs (AMD EPYC).", "a search for a step's saddles with the learned potential PET-MAD, 2 runs (72 to 80 atoms): 631 to 983 s each on 16 vCPUs (AMD EPYC).", "a search for a fragment's poses among spectators with the learned potential PET-MAD (80 atoms): 718 s on 16 vCPUs (AMD EPYC).", "rev-vdW-DF2 search for a saddle and its ends in our DFT code, with the learned potential PET-MAD choosing the steps (80 atoms): 1,240 s on 16 vCPUs (Intel Xeon).", "r²SCAN+rVV10 single point on a slab in our DFT code, with a search for lower electronic states, 2 runs (74 to 80 atoms): 201 to 808 s each on 16 vCPUs (AMD EPYC, Intel Xeon).", "optB88-vdW single point on a slab in our DFT code, with a search for lower electronic states, 2 runs (74 to 80 atoms): 78 to 146 s each on 16 vCPUs (AMD EPYC, Intel Xeon).", "RPBE single point on a slab in our DFT code, with a search for lower electronic states, 2 runs (74 to 80 atoms): 65 to 70 s each on 16 vCPUs (AMD EPYC, Intel Xeon).", "rev-vdW-DF2 force constants of an adsorbate by finite differences in our DFT code (80 atoms): 610 s on 16 vCPUs (Intel Xeon)."]}